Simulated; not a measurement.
{"formula": "KTi2SbO6", "space_group": "C2/c", "property": "relaxed structure and formation energy", "method": {"name": "r²SCAN", "program": "dft", "known_error": "On oxides and halides in our tests, it missed measured formation enthalpies by 0.07 eV per atom and volumes by 1% on average. Its competing phases and elements may have used any of our builds. Put on one zero, their energies agreed within 0.13 meV per atom in nine of ten, but about one magnetic run in fifty ended in another state."}, "notes": ["A learned potential took the relaxation's first steps, and DFT finished it. No distortion of lower symmetry was looked for, except any that an order of spins or orbitals brings, so the crystal may be unstable against one.", "The values with spin–orbit coupling rest on a further run, with no atom moved. All the others leave it out.", "The hull is built from a list of measured and predicted phases of these elements, in the same method. Most of those were relaxed by a learned potential and then loosely by DFT, which in a few left the potential's cell as it was.", "In our tests the cohesive energies of 22 transition metals missed by 0.4 eV per atom on average, and a compound carries its elements' errors in proportion.", "A label such as O1 counts that element's sites, in the structure's order.", "Our list of phases has no other structure of this formula, so none was compared.", "In a wide-gap oxide of Ti, V, Nb, Ta, Mo or W, the gap in r²SCAN is typically 0 to 15% below the measured edge of absorption, by our tests."], "values": {"formation_energy_eV_per_atom": -2.625, "energy_above_hull_meV_per_atom": 76, "cohesive_energy_eV_per_atom": 5.61, "band_gap_eV": 3.38, "gap_is_direct": false, "least_direct_gap_eV": 3.44, "density_g_per_cm3": 3.56, "volume_Å3_per_atom": 16.45, "magnetic_order": "none", "formation_energy_with_spin_orbit_eV_per_atom": -2.621, "band_gap_with_spin_orbit_eV": 3.38, "least_direct_gap_with_spin_orbit_eV": 3.44, "dimensions_of_bonding": 3, "is_polar": false, "nearest_neighbours_Å": {"Ti–O": 1.76, "Sb–O": 1.98, "K–O": 2.63}, "neighbours": {"K": "8 O at 2.63 to 3.11 Å", "Ti": "4 O at 1.76 to 1.86 Å [TiO₄ tetrahedron, angles 102 to 115°]", "Sb": "4 O (2 at 1.98 and 2 at 2.18 Å) [SbO₄, all to one side, with angles of 85, 87, 91 and 169°]", "O1": "1 Ti at 1.84 Å, 1 Sb at 1.98 Å (Ti–O–Sb 144°) and 2 K at 2.64 and 2.93 Å", "O2": "1 Ti at 1.76 Å, 1 Sb at 2.18 Å (Ti–O–Sb 122°) and 1 K at 2.63 Å", "O3": "2 Ti at 1.83 and 1.86 Å (159° apart) and 1 K at 3.11 Å"}, "shortest_distances_of_other_pairs_Å": {"Ti–Sb": 3.45, "K–Ti": 3.54, "K–K": 3.59, "Ti–Ti": 3.63, "K–Sb": 3.71}, "lowest_mixture_of_other_formulas": [{"formula": "K2Ti6O13", "space_group": "C2/m", "share_of_atoms": 0.7, "formation_energy_eV_per_atom": -3.199, "structure_is_from": "the Materials Project"}, {"formula": "KSb3O5", "space_group": "P2_1/c", "share_of_atoms": 0.3, "formation_energy_eV_per_atom": -1.539, "structure_is_from": "the Materials Project"}], "energy_above_that_mixture_meV_per_atom": 76}, "structure": {"cell": {"a": 11.335, "b": 9.952, "c": 6.132, "beta": 108.01}, "sites": [["K", "4e", 0, 0.094, 0.25], ["Ti", "8f", 0.2339, 0.4025, 0.2332], ["Sb", "4e", 0, 0.696, 0.25], ["O", "8f", 0.1073, 0.1645, 0.681], ["O", "8f", 0.119, 0.2834, 0.1045], ["O", "8f", 0.2225, 0.4737, 0.5072]], "relaxed_in": "r²SCAN", "before_relaxation": {"source": "a calculated one from the Alexandria database", "space_group": "C2/c", "cell": {"a": 11.46, "b": 10.271, "c": 6.25, "beta": 108.59}, "sites": [["K", "4e", 0, 0.0994, 0.25], ["Ti", "8f", 0.232, 0.4055, 0.2229], ["Sb", "4e", 0, 0.7042, 0.25], ["O", "8f", 0.1081, 0.1579, 0.6849], ["O", "8f", 0.1198, 0.284, 0.1058], ["O", "8f", 0.2169, 0.4806, 0.4873]]}}, "notes_on_the_results": {"notes": ["Through its 4 O, Ti shares corners with 2 Ti (Ti–O–Ti 159°) and 2 Sb. Through its 4 O, Sb shares corners with 4 Ti. That count leaves out K.", "The formation energy is relative to bcc K, ω-Ti (lower in r²SCAN than its usual form), rhombohedral Sb and O₂ molecules.", "No moments survive from a start with parallel spins.", "The band gap is indirect, from the zone-boundary point k = (1, 0, 0) to Γ. The least direct gap lies at the zone-boundary point k = (1, 0, 0). Here k is in the reciprocal axes of the conventional cell."]}, "run_times": {"relaxation_and_ground_state": ["The learned potential PET-MAD, first guess at the structure, which DFT may not use (20 atoms): 16 s on 4 vCPUs (AMD EPYC).", "r²SCAN single point, 2 runs (20 atoms): 4 s (18 k-points) and 9 s (30 k-points, spin-polarised) on 4 vCPUs (AMD EPYC).", "r²SCAN single point (20 atoms, 120 k-points): 5 s on 16 vCPUs (AMD EPYC).", "r²SCAN relaxation (20 atoms, 30 k-points, 7 steps): 18 s on 16 vCPUs (Intel Xeon).", "r²SCAN single point with band energies (20 atoms, 30 k-points, bands at 79 k-points): 7 s on 16 vCPUs (AMD EPYC).", "r²SCAN single point with band energies (20 atoms, 30 k-points, bands at 10 k-points): 12 s on 4 vCPUs (AMD EPYC).", "r²SCAN+SOC single point with band energies (20 atoms, 18 k-points, bands at 12 k-points): 7 s on 16 vCPUs (AMD EPYC).", "Together these used 13 vCPU-minutes."]}}